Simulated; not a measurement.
{"formula": "CaLa3", "space_group": "R-3m", "property": "relaxed structure and formation energy", "method": {"name": "r²SCAN", "program": "dft", "known_error": "On alloys and other crystals with few anions or none in our tests, it missed measured formation enthalpies by 0.05 eV per atom and volumes by 1.5% on average. Its competing phases and elements may have used any of our builds. Put on one zero, their energies agreed within 0.13 meV per atom in nine of ten, but about one magnetic run in fifty ended in another state."}, "notes": ["A learned potential took the relaxation's first steps, and DFT finished it. No distortion of lower symmetry was looked for, except any that an order of spins or orbitals brings, so the crystal may be unstable against one.", "The hull is built from a list of measured and predicted phases of these elements, in the same method. Most of those were relaxed by a learned potential and then loosely by DFT, which in a few left the potential's cell as it was.", "The states at the Fermi level are averaged over about 0.1 eV.", "A label such as La1 counts that element's sites, in the structure's order.", "The formation energy is relative to fcc Ca and double hcp La.", "Our list of phases has no other structure of this formula, so none was compared."], "caution": "Some of these results are doubtful; see the notes after them.", "values": {"formation_energy_eV_per_atom": 0.026, "energy_above_hull_meV_per_atom": 26, "cohesive_energy_eV_per_atom": 3.44, "band_gap_eV": 0.0, "states_at_fermi_level_per_eV_per_atom": 1.53, "unenhanced_sommerfeld_coefficient_mJ_per_K2_per_mol_of_atoms": 3.6, "density_g_per_cm3": 4.83, "volume_Å3_per_atom": 39.29, "magnetic_order": "antiferromagnetic", "kind_of_order_is_decided_in_this_method": true, "net_moment_μB_per_formula_unit": 0.0, "dimensions_of_bonding": 3, "is_polar": false, "nearest_neighbours_Å": {"La–La": 3.73, "Ca–Ca": 3.8}, "neighbours": {"Ca": "6 Ca at 3.80 Å and 6 La at 3.94 Å [cuboctahedron]", "La1": "12 La (6 at 3.73 and 6 at 3.80 Å) [cuboctahedron]", "La2": "9 La (3 at 3.73 and 6 at 3.80 Å) and 3 Ca at 3.94 Å [cuboctahedron]"}, "lowest_mixture_of_other_formulas": [{"formula": "La", "share_of_atoms": 0.75}, {"formula": "Ca", "share_of_atoms": 0.25}], "energy_above_that_mixture_meV_per_atom": 26}, "structure": {"cell": {"a": 3.797, "c": 37.762}, "sites": [["Ca", "3a", 0, 0, 0], ["La", "3b", 0, 0, 0.5], ["La", "6c", 0, 0, 0.2467]], "relaxed_in": "r²SCAN", "before_relaxation": {"source": "a calculated one from the Alexandria database", "space_group": "R-3m", "cell": {"a": 3.75, "c": 37.515}, "sites": [["Ca", "3a", 0, 0, 0], ["La", "3b", 0, 0, 0.5], ["La", "6c", 0, 0, 0.2463]]}}, "notes_on_the_results": {"notes": ["The relaxed crystal is itself among the listed phases, one from Alexandria.", "Only some starts reach its moments, and DFT often gives such a metal moments that the real one lacks, so this one's may not be real."]}, "run_times": {"relaxation_and_ground_state": ["The learned potential PET-MAD, first guess at the structure, which DFT may not use (4 atoms): 12 s on 4 vCPUs (AMD EPYC).", "r²SCAN single point, 8 runs: from 8 s (4 atoms, 338 k-points, light settings) to 49 s (4 atoms, 338 k-points, spin-polarised, light settings) on 4 vCPUs (AMD EPYC), summing to 4.0 min.", "r²SCAN single point, 5 runs (spin-polarised, light settings): from 26 s (8 atoms, 196 k-points) to 3.2 min (16 atoms, 400 k-points) on 16 vCPUs (AMD EPYC), summing to 5.0 min.", "r²SCAN relaxation, 2 runs (4 atoms, 256 k-points, 6 steps): 19 s and 78 s (spin-polarised) on 4 vCPUs (AMD EPYC).", "r²SCAN relaxation, 3 runs: from 15 s (4 atoms, 1,568 k-points, 4 steps) to 2.4 min (4 atoms, 1,568 k-points, spin-polarised, 11 steps) on 16 vCPUs (AMD EPYC), summing to 4.0 min.", "r²SCAN single point with band energies (8 atoms, 784 k-points, bands at 91 k-points, spin-polarised): 59 s on 16 vCPUs (AMD EPYC).", "Together these used 3.0 vCPU-hours."]}}